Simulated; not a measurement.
{"formula": "YBiSn2O7", "space_group": "Imma", "property": "Bader charges", "method": {"name": "r²SCAN, with Bader's analysis of the density", "program": "our DFT code", "known_error": "In our tests on over 100 crystals, our DFT code's and VASP's mean charges of an element differed by 0.01 e in the median, and by about 0.3 e at most, in perchlorates, where our DFT code's match a calculation with all the electrons."}, "notes": ["Sites are numbered by element in the order of the structure's list, and are given only where an element's atoms differ by 0.05 e or more.", "A Bader charge is not an oxidation state: in a salt it's usually smaller, and in an alloy it also counts how the atoms share the space.", "Our own script averages the atoms' charges, and gives any maximum of the density on a bond between two like atoms of a non-metal or metalloid to those atoms.", "The values leave out spin–orbit coupling.", "The remaining notes are on the crystal's structure and ground state.", "With spin–orbit coupling a gap in r²SCAN is usually too narrow, so it needn't be nearer the real one than the gap without."], "values": {"mean_charges_e": {"Y": 2.29, "Bi": 2.0, "Sn": 2.58, "O": -1.35}, "charges_of_unlike_sites_e": {"O1": -1.38, "O2": -1.32, "O3": -1.37, "O4": -1.34}, "mean_basin_volumes_Å3": {"Y": 12.7, "Bi": 17.2, "Sn": 10.0, "O": 13.6}}, "structure": {"cell": {"a": 7.397, "b": 7.455, "c": 10.526}, "sites": [["Y", "4a", 0, 0, 0], ["Bi", "4c", 0.25, 0.25, 0.25], ["Sn", "4b", 0, 0, 0.5], ["Sn", "4d", 0.25, 0.25, 0.75], ["O", "4e", 0, 0.25, 0.1158], ["O", "4e", 0, 0.25, 0.4172], ["O", "4e", 0, 0.25, 0.8344], ["O", "16j", 0.2123, 0.0432, 0.6226]], "relaxed_in": "r²SCAN", "starting_structure": "a calculated one from the Materials Project"}, "ground_state": {"method": "r²SCAN", "program": "our DFT code", "energy_above_hull_meV_per_atom": 9, "magnetic_order": "none"}, "notes_on_the_results": {"notes": ["The remaining notes are on the crystal's structure and ground state.", "Without spin–orbit coupling, a wide gap in r²SCAN of an oxide of Bi is typically within about 10% of the measured edge of absorption."]}, "run_times": {"this_property": ["Our DFT code, r²SCAN single point with Bader charges (22 atoms, 5×5×5 k-mesh): 34 s on 4 vCPUs (AMD EPYC)."]}}